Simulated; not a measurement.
{"molecule": "Ru(allyl)2(cod)", "what": "The cross section and rate for the ionisation of bis(allyl)(1,5-cyclooctadiene)ruthenium by electrons, with its polarisability, in the gas", "formula": "C14H22Ru", "ligands": {"allyl": "allyl", "cod": "1,5-cyclooctadiene"}, "about": "Each species is calculated as one molecule in vacuum, in its lowest form found. Molecules are chosen to fill series, and some have never been made.", "series": ["The ions of Ru(allyl)ₙ(cod), in the gas"], "method": {"structure": "The lowest form found of the neutral, a singlet, from starts that the learned potential OrbMol-v2 proposed. It was relaxed in ωB97X-D3(BJ), in PySCF.", "cross_section": "The binary-encounter-Bethe (BEB) model of Kim and Rudd (Phys. Rev. A 50, 3954), a formula with no fitted constant, on the binding and kinetic energies of Hartree–Fock orbitals from PySCF 2.15.1. Those are in def2-TZVP. The level with the largest share (53%) of the orbital that ωB97X-D3(BJ)'s ion lacks is moved to ωB97M-V's vertical ionisation energy, as is any that lies above that, and the others keep Hartree–Fock's energies, which are often too deep. The rates depend strongly on those levels, so they're rougher than the peak. It's the total over all the ions that a collision gives, but leaves out excitation followed by autoionisation. Orbitals of like energies are listed together. Atoms beyond Ne have that basis uncontracted, and SBKJC core potentials, after Huo and Kim (Chem. Phys. Lett. 319, 576). Ionisation from those cores is left out.", "on_G₀W₀'s_levels": "The same sum, on ωB97X-D3(BJ)'s orbitals in that basis, with their binding energies from PySCF's G₀W₀ (density-fitted, by analytic continuation), and with no level moved. Each estimates a band of the photoelectron spectrum, without spin–orbit coupling, though beyond about 20 eV a real band often breaks up into satellites. Levels that DFT puts deeper than 40 eV only keep DFT's energies, and are marked so. A level's make-up is Löwdin's, in the free atoms' orbitals.", "dipole_and_polarisability": "ωB97M-V without its VV10 term, in PySCF, with all electrons in x2c-TZVPPall and diffuse functions. The polarisability is the electronic part alone, from the dipole in small static fields."}, "checks_against_measurements": ["On 1 measured peak cross section of a transition metal's compound, BEB on Hartree–Fock's levels is off by 0.30 Å² (2.0%), but that is too few to judge. BEB on G₀W₀'s levels is off by 9.7%.", "The rates, and the cross sections away from the peak, aren't checked.", "On 23 measured first photoelectron bands of transition metals' compounds (mostly closed shells), G₀W₀ is off by a mean of 0.25 eV (2.6%) and at most 0.7 eV, which passes the limit of 5% that was set beforehand. Their deeper levels aren't checked.", "On 16 measured polarisabilities (of hydrides, halides, three metallocenes and OsO4), ωB97M-V is off by a mean of 0.31 Å³ (3.6%), which passes the limit of 6% that was set beforehand, as do its trends. It had no case like this one, so this counts as unchecked."], "doubts": ["Some of these results are doubtful; see the notes after them."], "vertical_ionisation_energy_eV": {"ωB97M-V": 7.49, "PBE0-D3(BJ)": 7.41, "r²SCAN-D4": 7.39, "B2GP-PLYP-D3(BJ)": 7.73}, "Hartree–Fock_orbitals_[binding_eV,kinetic_eV,electrons]": [[8.1, 33.5, 2, "moved to the ionisation energy"], [8.9, 43.3, 2], [9.2, 39.2, 2], [9.8, 43.0, 2], [10.0, 56.3, 2], [10.3, 41.4, 2], [10.4, 60.7, 2], [11.1, 37.9, 2], [12.1, 33.2, 2], [12.4, 34.1, 4], [13.3, 32.5, 4], [13.9, 31.9, 6], [14.3, 30.9, 6], [15.3, 34.6, 2], [15.4, 29.2, 2], [15.8, 29.9, 4], [16.2, 28.8, 2], [16.9, 28.2, 4], [17.3, 27.4, 2], [17.9, 27.9, 2], [18.3, 25.6, 2], [19.0, 31.1, 2], [20.0, 35.1, 2], [20.8, 31.9, 4], [22.1, 35.9, 2], [24.6, 37.4, 6], [25.5, 38.0, 2], [28.3, 38.0, 4], [29.1, 39.6, 4], [30.4, 34.9, 2], [59.4, 59.8, 6], [86.9, 37.3, 2], [305.5, 435.9, 28]], "BEB_cross_section_Å²": {"8 eV": 0.128, "10 eV": 0.933, "12 eV": 2.79, "15 eV": 6.7, "20 eV": 14.9, "30 eV": 27.2, "50 eV": 37.6, "70 eV": 39.8, "100 eV": 38.7, "200 eV": 30.7, "500 eV": 18.0, "1000 eV": 10.9}, "its_peak": {"eV": 74, "Å²": 39.8}, "BEB_rate_coefficient_for_Maxwellian_electrons_m³_per_s": {"kT = 2 eV": {"value": 1.5e-15, "with_the_methods'_highest_and_lowest_ionisation_energies": [1.4e-15, 1.6e-15]}, "kT = 3 eV": {"value": 1e-14, "with_the_methods'_highest_and_lowest_ionisation_energies": [9.7e-15, 1e-14]}, "kT = 5 eV": {"value": 5.8e-14, "with_the_methods'_highest_and_lowest_ionisation_energies": [5.7e-14, 5.8e-14]}, "kT = 10 eV": {"value": 2.8e-13, "with_the_methods'_highest_and_lowest_ionisation_energies": [2.8e-13, 2.8e-13]}}, "on_G₀W₀'s_levels": {"G₀W₀_levels_[binding_eV,kinetic_eV,electrons,make-up]": [[7.6, 39.9, 2, "68% C 2p, 23% Ru 4d"], [7.8, 52.6, 2, "57% Ru 4d, 34% C 2p"], [7.8, 60.1, 2, "80% Ru 4d"], [8.1, 41.7, 2, "66% C 2p, 27% Ru 4d"], [8.9, 40.7, 2, "67% C 2p, 21% Ru 4d"], [9.3, 45.4, 2, "54% C 2p, 42% Ru 4d"], [9.5, 42.5, 2, "56% C 2p, 25% Ru 4d"], [10.3, 37.3, 2, "71% C 2p"], [11.0, 35.6, 2, "67% C 2p, 30% H 1s"], [11.3, 34.7, 4, "72% C 2p, 24% H 1s"], [12.0, 35.5, 2, "67% C 2p, 24% H 1s"], [12.2, 31.7, 2, "59% C 2p, 38% H 1s"], [12.6, 32.8, 4, "72% C 2p, 24% H 1s"], [13.0, 32.0, 8, "64% C 2p, 28% H 1s"], [13.7, 35.1, 2, "87% C 2p"], [14.1, 30.6, 4, "70% C 2p, 26% H 1s"], [14.3, 28.8, 2, "70% C 2p, 26% H 1s"], [14.7, 29.6, 2, "67% C 2p, 26% H 1s"], [15.0, 29.2, 2, "71% C 2p, 24% H 1s"], [15.3, 29.1, 2, "61% C 2p, 28% H 1s"], [15.6, 28.1, 2, "65% C 2p, 26% H 1s"], [16.2, 27.1, 4, "63% C 2p, 25% H 1s"], [16.9, 30.5, 2, "46% C 2p, 31% H 1s"], [17.7, 36.3, 2, "42% C 2p, 28% C 2s"], [18.3, 34.1, 2, "40% C 2p, 28% H 1s"], [18.4, 30.4, 2, "42% C 2p, 30% H 1s"], [19.3, 36.4, 2, "41% C 2p, 30% C 2s"], [21.3, 38.3, 6, "46% C 2s, 28% C 2p"], [21.8, 38.6, 2, "45% C 2s, 33% C 2p"], [24.0, 38.8, 4, "62% C 2s"], [24.7, 40.4, 4, "66% C 2s"], [25.7, 35.3, 2, "66% C 2s"], [52.5, 60.1, 6, "98% Ru 4p", "DFT's"], [76.0, 37.5, 2, "93% Ru 4s", "DFT's"], [279.5, 435.5, 28, "99% C 1s", "DFT's"]], "BEB_cross_section_Å²": {"8 eV": 0.138, "10 eV": 1.92, "12 eV": 4.56, "15 eV": 10.2, "20 eV": 20.4, "30 eV": 34.7, "50 eV": 45.5, "70 eV": 47.3, "100 eV": 45.5, "200 eV": 35.6, "500 eV": 20.7, "1000 eV": 12.5}, "its_peak": {"eV": 70, "Å²": 47.3}, "BEB_rate_coefficient_for_Maxwellian_electrons_m³_per_s": {"kT = 2 eV": 2.5e-15, "kT = 3 eV": 1.5e-14, "kT = 5 eV": 8.1e-14, "kT = 10 eV": 3.7e-13}, "agreement": "Its first level, at 7.62 eV, is 1% above ωB97M-V's vertical ionisation energy without its spin–orbit shift. Its peak is 19% above that on Hartree–Fock's levels, and its rate at kT = 3 eV is 52% above theirs."}, "in_ωB97M-V": {"dipole_moment_D": 0.19, "mean_polarisability_Å³": 28.5}, "atoms_in_ωB97X-D3(BJ)_Å": "Ru 0.000 0.000 0.000; C 0.283 -0.857 1.999; C 1.279 -1.347 1.119; C 0.942 -2.028 -0.071; H 0.606 -0.206 2.818; H -0.595 -1.463 2.236; H 2.298 -0.958 1.219; H 0.139 -2.767 -0.082; H 1.742 -2.206 -0.795; C 0.002 2.116 0.726; C 1.312 1.588 0.680; C 1.852 1.056 -0.517; H -0.376 2.743 -0.082; H -0.421 2.330 1.713; H 1.801 1.340 1.627; H 1.695 1.565 -1.472; H 2.808 0.527 -0.449; C -2.257 1.286 -1.763; C -2.845 1.153 -0.349; C -2.127 0.107 0.477; C -1.837 -1.186 0.005; C -2.252 -1.709 -1.367; C -1.153 -1.528 -2.426; C -0.269 -0.331 -2.141; C -0.772 0.942 -1.817; H -2.394 2.319 -2.119; H -2.809 0.657 -2.477; H -2.764 2.118 0.175; H -3.925 0.918 -0.393; H -2.236 0.230 1.560; H -1.743 -1.968 0.764; H -3.185 -1.218 -1.682; H -2.500 -2.778 -1.277; H -1.594 -1.436 -3.437; H -0.516 -2.425 -2.452; H 0.717 -0.372 -2.615; H -0.131 1.792 -2.065", "notes_on_the_results": {"doubts": ["In B2GP-PLYP-D3(BJ), Ru(allyl)2(cod)⁺ at the neutral's structure slid away from the electronic state that it started in."]}, "run_times": ["ωB97X-D3(BJ) relaxations of a neutral species, with its vibrations, and its single points in four functionals and with spin–orbit coupling, and its ions at that structure, its Hartree–Fock orbitals and its dipole in small fields, in PySCF (37 atoms): 2,442 s on 32 vCPUs (Intel Xeon).", "ωB97X-D3(BJ) single points of a neutral and its cation, with the neutral's Hartree–Fock orbitals and G0W0 levels, in PySCF (37 atoms): 1,105 s on 32 vCPUs (AMD EPYC)."]}